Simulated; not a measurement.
{"step": "Al(CH3CH(CH2)CH3)(EtCp)* → Al(CH3CH(CH2)CH3)* + (EtCp)*", "abbreviations": {"CH3CH(CH2)CH3": "isobutyl, C4H9", "EtCp": "ethylcyclopentadienyl, C7H9"}, "face": "RuAl(110)", "about": "Part of a network of reactions for the thermal atomic layer deposition of RuAl on itself. The slab was cut from the crystal at rev-vdW-DF2's lattice (a = 2.993 Å), and is 6.3 Å thick, with its lowest 50% of atoms held and Al and Ru outermost. In rev-vdW-DF2 its surface energy is 42% above that of the lowest face that was tried, (100), at chemical potentials midway between those of the film's equilibria with its two neighbouring solids. In rev-vdW-DF2's tests of this slab with Cl, CO and an adatom, a finer k-mesh than the energies' moved an energy of adsorption by up to 0.007 eV (0.4%), a wider cell (where the site was the same) by 0.01 eV (0.6%), and more held layers by 0.05 eV (2.7%), where the percentages are of those energies' mean size. The clean slab has no moment in rev-vdW-DF2, but r²SCAN+rVV10 has a magnetic state that is 1 meV an atom lower, which isn't used.", "method": "Plane-wave PAW DFT in our DFT code. rev-vdW-DF2 made the structures and vibrations, from starts that learned potentials proposed, and r²SCAN+rVV10, optB88-vdW and RPBE are single points on those structures. optB88-vdW is close kin to rev-vdW-DF2, so their agreement shows little, and RPBE has no dispersion, so it binds large fragments too weakly. A star marks what is adsorbed. Each fragment is alone in its cell on a clean face, where a film that grows is crowded and rough. Energies are electronic, with no zero-point energy unless they say so. The slab is Al56Ru56, with its lowest 56 atoms held, in a cell of 1.77 nm² by 25 Å, with a dipole correction. Its k-mesh is 2×2 shifted for structures and 3×3 shifted for energies, which are extrapolated from a Gaussian smearing of 0.2 eV. Each energy had a search for lower electronic states. rev-vdW-DF2's also tested for a magnet, and the other methods have spin only where it found one. Wavenumbers are with the slab held still, so by the reduced mass the stretch of a bond to one of its atoms is too low, by up to about half where that atom is much the lighter. Reactants and products are each at their lowest found, and apart, from runs that aren't among those timed here. Atoms count as bonded within 1.22 times the sum of their covalent radii plus 0.1 Å, and hollows of different stacking aren't told apart.", "search": "The learned potential PET-MAD began 32 scans, and refined the lowest, which it also tried at 24 other places. Another learned potential climbed from 32 copies of the lowest tops. DFT tried 4 of the lowest paths, and a lower one may exist. Moves between sites and conformers are taken to be faster than the step. One calculator jumped between all these structures, which is the likely cause of any warning on its trajectory's energy.", "known_errors": ["Against 15 barriers of small molecules on Ru, Rh, Ir and NiAl, derived from measurements (three are those of functionals that match molecular beams, one of them RPBE), the mean absolute error was 0.41 eV (46% of the mean size) in rev-vdW-DF2, 0.50 (55%) in r²SCAN+rVV10, 0.35 (39%) in optB88-vdW and 0.16 (18%) in RPBE. On average rev-vdW-DF2 put the 7 from the gas 0.56 eV (77%) too low, the 5 splittings on the surface 0.29 eV (31%) too low and the 3 recombinations 0.28 eV (22%) too high. In rev-vdW-DF2, 29 differences between them of over 0.2 eV (0.87 on average) were 58% off, and 86% had the right sign. So rev-vdW-DF2 missed our pass mark (0.2 eV and 25%, with differences under 50% off and 85% right in sign). RPBE met it. Trends between faces are barely tested. No measured case had a halogen, a precursor or a large ligand, or was on Mo or a silicide.", "In all 26 whole reactions that were checked against tabulated enthalpies (of metal halides, carbonyls and RuO₄), all four methods put the way from the gaseous precursor to the film too far uphill, by a mean 1.6 to 1.9 eV a molecule (47% to 57% of the mean size). Their spread doesn't show this error, and how it's shared among the steps is unknown.", "A random 162 steps were searched again on PET-MAD alone, about three times as hard and from another seed. In rev-vdW-DF2 its top was over 0.1 eV lower (about 14% of a typical barrier) in 24, and that much higher in 11. Only 10 of the lower ones were converged saddles that lead to the products, and those were at most 0.5 eV lower.", "As a test of the program alone, VASP made r²SCAN+rVV10 single points on the same structures for 1099 steps of smaller fragments without spin. Its barriers differed from our DFT code's by a mean 0.004 eV (0.6% of their mean size), and by at most 0.03."], "outcome": "The top is a saddle that was converged on DFT's forces, with a negative curvature along its mode. DFT relaxations from its two sides gave the structures before and after it. Those could stop at 0.05 eV/Å, so either may be a shelf and no true minimum.", "top_above_the_reactants_eV": {"rev-vdW-DF2": 0.14, "r²SCAN+rVV10": 0.15, "optB88-vdW": 0.14, "RPBE": 0.02, "range": "0.13 eV, 116% of their mean size (0.01 eV without RPBE)"}, "reaction_energy_eV": {"rev-vdW-DF2": -0.38, "r²SCAN+rVV10": -0.55, "optB88-vdW": -0.33, "RPBE": -0.62, "range": "0.29 eV, 62% of their mean size (0.22 eV without RPBE)", "signs": "agree"}, "rates": {"about": "By transition-state theory, at kT/h over the highest in free energy of the top and the two sides, with no tunnelling, diffusion or count of equivalent paths. Where two fragments meet, a constant is per site, and is to be multiplied by both coverages. The adsorbate's atoms vibrate harmonically on a rigid slab, with imaginary modes and those under 50 cm⁻¹ raised to that, which understates the entropy of what is loosely bound.", "°C": [200, 300, 400], "forward": {"rev-vdW-DF2_zero_point_change_to_the_top_eV": 0.0, "rev-vdW-DF2_prefactor_over_the_top_at_300_°C_per_s": "7.4e+12", "log10_rate_constant_per_s": {"rev-vdW-DF2": [11.4, 11.7, 11.9], "r²SCAN+rVV10": [11.2, 11.6, 11.8], "optB88-vdW": [11.4, 11.7, 11.9], "RPBE": [12.6, 12.7, 12.7], "range": [1.4, 1.1, 0.9], "range_without_RPBE": [0.2, 0.1, 0.1]}}, "backward": {"rev-vdW-DF2_zero_point_change_to_the_top_eV": -0.03, "rev-vdW-DF2_prefactor_over_the_top_at_300_°C_per_s": "3.4e+12", "log10_rate_constant_per_s": {"rev-vdW-DF2": [7.3, 8.2, 8.9], "r²SCAN+rVV10": [5.3, 6.6, 7.5], "optB88-vdW": [7.8, 8.6, 9.2], "RPBE": [6.0, 7.2, 8.0], "range": [2.5, 2.0, 1.7], "range_without_RPBE": [2.5, 2.0, 1.7]}}}, "in_rev-vdW-DF2": {"apart": {"Al(CH3CH(CH2)CH3)(EtCp)*": "Al to 2 Al and 2 Ru; C to 1 Ru (×4); C to 1 Al", "Al(CH3CH(CH2)CH3)*": "Al to 2 Al and 2 Ru", "(EtCp)*": "C to 1 Ru (×3); C to 1 Al and 1 Ru (×2)"}, "along_the_path": {"before": {"eV_against_the_top_on_the_structures_mesh": -0.09, "parting_Al1–C23_Å": 2.26, "bonded": "Al to 2 Al and 2 Ru; C to 1 Ru (×4); C to 1 Al"}, "top": {"eV_against_the_top_on_the_structures_mesh": 0.0, "parting_Al1–C23_Å": 2.78, "bonded": "Al to 2 Al and 2 Ru; C to 1 Ru (×4); C to 1 Al"}, "after": {"eV_against_the_top_on_the_structures_mesh": -0.48, "parting_Al1–C23_Å": 3.45, "bonded": "Al to 2 Al and 2 Ru; C to 1 Ru (×2); C to 1 Al and 1 Ru (×3)"}}, "at_the_top": {"bonds_to_the_slab_Å": {"Al1–Ru(s)": [2.46, 2.48], "Al1–Al(s)": [2.72, 2.83], "C22–Ru(s)": [2.27], "C23–Al(s)": [2.26], "C25–Ru(s)": [2.25], "C27–Ru(s)": [2.27], "C29–Ru(s)": [2.26]}, "own_bonds_Å": {"Al1–C2": 1.99, "C2–C5": 1.54, "C5–C7": 1.53, "C5–C11": 1.53, "C15–C19": 1.52, "C19–C22": 1.52, "C22–C23": 1.49, "C23–C25": 1.48, "C25–C27": 1.43, "C22–C29": 1.44, "C27–C29": 1.49}, "bader_charge_e": 0.21, "bader_charges_e": {"Al1": 1.76, "C2": -0.67, "C5": 0.09, "C7": 0.03, "C11": 0.01, "C15": 0.03, "C19": 0.06, "C22": -0.1, "C23": -0.44, "C25": -0.13, "C27": -0.18, "C29": -0.18}, "work_function_eV": {"clean": 4.91, "with_it": 4.39}, "d_band_centre_of_the_bonded_atoms_when_clean_eV": -0.83, "largest_move_of_a_slab_atom_Å": 0.14, "wavenumbers_cm-1": "104i 19i 26 62 76 98 102 105 137 152 182 192 214 215 231 243 272 285 309 323 358 379 408 415 501 548 618 619 642 719 735 751 764 794 797 859 901 903 927 937 940 946 964 986 1001 1032 1036 1039 1093 1138 1147 1175 1181 1208 1236 1268 1300 1307 1307 1315 1328 1344 1360 1363 1374 1384 1419 1423 1428 1437 1447 1451 2663 2866 2877 2893 2895 2901 2927 2937 2949 2960 2973 2988 2993 3000 3021 3058 3073 3096", "structure_Å": "Al1 0.00 0.00 1.85; C2 -0.20 0.54 3.75; H3 -0.17 -0.34 4.43; H4 -1.24 0.93 3.82; C5 0.80 1.61 4.21; H6 0.74 2.46 3.51; C7 0.44 2.13 5.61; H8 -0.58 2.54 5.64; H9 1.14 2.92 5.93; H10 0.50 1.32 6.35; C11 2.23 1.08 4.18; H12 2.34 0.19 4.82; H13 2.95 1.84 4.53; H14 2.53 0.80 3.15; C15 -0.60 -5.50 3.07; H16 0.20 -6.22 3.24; H17 -1.08 -5.75 2.09; H18 -1.38 -5.66 3.83; C19 -0.12 -4.06 3.10; H20 0.15 -3.81 4.14; H21 -0.96 -3.38 2.84; C22 1.08 -3.70 2.25; C23 1.54 -2.27 2.27; H24 1.11 -1.67 3.08; C25 3.02 -2.28 2.20; H26 3.61 -1.49 2.68; C27 3.47 -3.63 2.10; H28 4.41 -3.98 2.53; C29 2.26 -4.51 2.10; H30 2.32 -5.52 2.51; Al(s) 1.23 -1.69 0.12; Al(s) -1.21 1.73 -0.04; Ru(s) 1.30 0.96 -0.04; Ru(s) -1.32 -0.88 -0.03; Ru(s) 1.26 -4.35 0.08; Ru(s) 3.74 -2.63 0.09"}}, "notes": ["Whatever has over nine atoms other than H is in a wider cell than the rest. Each energy is taken against its own cell's clean slab."], "doubts": ["Some of these results are doubtful; see the notes after them."], "notes_on_the_results": {"doubts": ["Al(CH3CH(CH2)CH3)(EtCp)* has a ring that lies on the slab, and holds its Al by only one carbon, so it's well on the way to splitting."]}, "run_times": ["a search for a fragment's poses with the learned potential PET-MAD (142 atoms): 1,576 s on 16 vCPUs (AMD EPYC).", "a search for a step's saddles with the learned potential PET-MAD (142 atoms): 889 s on 16 vCPUs (Intel Xeon).", "rev-vdW-DF2 search for a saddle and its ends in our DFT code, with the learned potential PET-MAD choosing the steps, 2 runs (142 atoms): 1,069 to 1,265 s each on 16 vCPUs (AMD EPYC, Intel Xeon).", "rev-vdW-DF2 relaxation of a slab in our DFT code (112 atoms): 59 s on 16 vCPUs (Intel Xeon).", "rev-vdW-DF2 single point on a slab in our DFT code, with a search for lower electronic states, 3 runs (112 to 142 atoms): 43 to 1,091 s each on 16 vCPUs (AMD EPYC, Intel Xeon).", "r²SCAN+rVV10 single point on a slab in our DFT code, with a search for lower electronic states, 2 runs (112 to 142 atoms): 177 to 448 s each on 16 vCPUs (AMD EPYC, Intel Xeon).", "optB88-vdW single point on a slab in our DFT code, with a search for lower electronic states, 2 runs (112 to 142 atoms): 93 to 302 s each on 16 vCPUs (AMD EPYC, Intel Xeon).", "RPBE single point on a slab in our DFT code, with a search for lower electronic states, 2 runs (112 to 142 atoms): 69 to 70 s each on 16 vCPUs (AMD EPYC).", "searches for saddles and their ends with a learned potential, and not DFT (142 atoms): 13 s on one shared H100.", "rev-vdW-DF2 force constants of an adsorbate by finite differences in our DFT code, 5 runs (142 atoms): 1,037 to 2,821 s each on 16 vCPUs (AMD EPYC, Intel Xeon)."]}